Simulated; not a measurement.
{"formula": "Sc3TiZn4", "space_group": "P4/mmm", "property": "magnetic ground state among collinear orders", "method": {"name": "r²SCAN", "program": "dft", "known_error": "On metals with no moment on V to Ni or in an f shell in our tests, it told rightly whether a magnet has a net moment or is an antiferromagnet in 4 of 7, gave moments to 7 of 18 that have no magnetic order, and made weak magnets' moments several times too large. Its competing phases and elements may have used any of our builds. Put on one zero, their energies agreed within 0.13 meV per atom in nine of ten, but about one magnetic run in fifty ended in another state."}, "notes": ["The moments are spins alone, and a site's is that within a sphere whose radius is about 0.4 of its atom's shortest bond.", "A label such as Sc2 counts that element's sites, in the structure's order.", "r²SCAN can give a metal moments that are too large, or that the real one lacks, and can choose the wrong order."], "caution": "Some of these results are doubtful; see the notes after them.", "values": {"magnetic_order": "antiferromagnetic", "kind_of_order_is_decided_in_this_method": true, "net_moment_μB_per_formula_unit": 0.0, "site_moments_μB": {"Sc2": [0.1, -0.1], "Ti": [0.83, -0.83]}, "list_of_orders": [{"order": "the ground state's order (spins opposed in half of the Ti–Ti pairs at 3.31 Å, all at 4.68 Å and none at 12.93 Å)", "energy_meV_per_magnetic_atom": -24}, {"order": "spins opposed in half of the Ti–Ti pairs at 3.31 Å, all at 4.68 Å and all at 12.93 Å", "energy_meV_per_magnetic_atom": -21}, {"order": "spins opposed in none of the Ti–Ti pairs at 3.31 Å, none at 4.68 Å and all at 12.93 Å", "energy_meV_per_magnetic_atom": -0.2}, {"order": "parallel spins", "energy_meV_per_magnetic_atom": 0}, {"order": "spins opposed in all of the Ti–Ti pairs at 3.31 Å, none at 4.68 Å and none at 12.93 Å (0.6 μB on Ti)", "energy_meV_per_magnetic_atom": 6.7}]}, "structure": {"cell": {"a": 3.309, "c": 12.93}, "sites": [["Sc", "1a", 0, 0, 0], ["Sc", "2g", 0, 0, 0.2595], ["Ti", "1b", 0, 0, 0.5], ["Zn", "2h", 0.5, 0.5, 0.1292], ["Zn", "2h", 0.5, 0.5, 0.388]], "relaxed_in": "r²SCAN", "starting_structure": "a calculated one from the Alexandria database"}, "ground_state": {"method": "r²SCAN", "program": "dft", "energy_above_hull_meV_per_atom": 16}, "notes_on_the_results": {"notes": ["By their coarse meshes of k-points, the list's energies can be several meV off.", "Spins are opposed in half of the Ti–Ti pairs at 3.31 Å and in all at 4.68 Å. The spins form alternating (100) layers, 3.3 Å apart.", "This is the lowest state found from eight collinear starts. The list's distances and energies, per Ti, are from rougher runs with fewer k-points, on the structure relaxed from parallel spins. With the full k-points, and relaxed only where that promised a gain, this state lies 25 meV per Ti below parallel spins. Relaxing this order promised next to no gain, so its structure is the one to which the parallel start relaxed. The list leaves out further states, from +2.5 up."]}}